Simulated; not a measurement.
{"formula": "Ba3Rh2WO9", "space_group": "P6_3/mmc", "property": "band gap", "method": {"name": "HSE06, without phonons or spin–orbit coupling, but for the values that name the coupling", "program": "dft", "known_error": "In our tests on 13 compounds of Ru, Rh or Os without moments, to which it gave under 2.3 eV, HSE06's gap was always wider than the measured one, by 0.35 eV on average."}, "notes": ["If this gap lies between the filled and the empty d levels of Rh, excitations within that shell can absorb light far below it.", "The change that spin–orbit coupling makes to the gap is from HSE06 made self-consistent with it."], "structure": {"cell": {"a": 5.728, "c": 14.348}, "sites": [["Ba", "2b", 0, 0, 0.25], ["Ba", "4f", "1/3", "2/3", 0.0986], ["Rh", "4f", "1/3", "2/3", 0.6563], ["W", "2a", 0, 0, 0], ["O", "6h", 0.5152, 0.0304, 0.25], ["O", "12k", 0.1586, 0.3172, 0.5766]], "relaxed_in": "r²SCAN", "starting_structure": "a guess, made by putting other elements into another crystal's structure, and relaxing or resizing it with learned potentials"}, "values": {"band_gap_eV": 3.25, "gap_type": "direct", "valence_top_at": "M", "conduction_bottom_at": "M", "least_direct_gap_eV": 3.25, "band_gap_with_spin_orbit_eV": 3.1, "least_direct_gap_with_spin_orbit_eV": 3.1}, "ground_state": {"method": "r²SCAN", "program": "dft", "energy_above_hull_meV_per_atom": 0, "band_gap_eV": 1.83, "band_gap_with_spin_orbit_eV": 1.78, "magnetic_order": "none"}, "run_times": {"this_property": ["HSE06 single point with band energies, 2 runs (30 atoms): 28 s (18 k-points, bands at 1 k-point) and 42 s (32 k-points, bands at 2 k-points) on 16 vCPUs (AMD EPYC).", "HSE06+SOC single point with band energies (30 atoms, 18 k-points, bands at 1 k-point): 94 s on 32 vCPUs (AMD EPYC).", "Together these used 69 vCPU-minutes."]}}